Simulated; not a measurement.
{"formula": "Th(NO3)2(OH)2·2H2O", "space_group": "C2/c", "property": "Seebeck coefficient against doping and temperature", "of": {"carriers": "electrons"}, "method": {"name": "Boltzmann equation at a constant relaxation time, on HSE06's bands with spin–orbit coupling, as our own script fitted them to its levels and r²SCAN's", "program": "The DFT code and BoltzTraP2 26.3.1", "known_error": "In our only tests with gaps over 1 eV in r²SCAN, on three oxides and TiCoSb, whose gaps reach 2.2 eV, it fell short of all 14 measured coefficients, typically by a third."}, "notes": ["BoltzTraP2 interpolated the bands from 42 k-points that symmetry leaves distinct, and misses further points near the edges by about 3 meV.", "Each mass is that of one parabolic band with as many electrons and the same conductivity or Seebeck coefficient.", "The values without an axis are for grains of all orientations side by side. In so low a symmetry the axes are the conductivity's principal ones, which are found anew at each doping and temperature.", "While one sign of carrier conducts, the coefficient depends on how the relaxation time changes with energy, and not on its length. The second set of values has scattering in proportion to the density of states, which in doped crystals missed measurements by more, nearly always falling short, and sometimes had the wrong sign.", "The highest power factor is sought among the dopings of 10¹⁷ to 10²¹ per cm³ that give the coefficient the carriers' own sign, and leave the Fermi level within 0.5 eV of the gap.", "Doping only moves the Fermi level in the static crystal's bands, which is crude at 10²¹ per cm³. Phonon drag and polarons are left out, and whether the crystal can be so doped or so heated isn't calculated.", "The remaining notes are on the crystal's structure and ground state.", "The gap in r²SCAN+rVV10 is typically 20 to 30% too narrow, by our tests."], "caution": "Some of these results are doubtful; see the notes after them.", "values": {"net_doping_per_cm3": [1e+18, 1e+19, 1e+20, 1e+21], "seebeck_coefficient_microvolt_per_K": {"300 K": [-687, -489, -291, -101], "600 K": [-743, -544, -346, -148], "900 K": [-774, -575, -377, -178]}, "seebeck_coefficient_with_scattering_by_density_of_states_microvolt_per_K": {"300 K": [-646, -448, -252, -74], "600 K": [-715, -516, -318, -124], "900 K": [-750, -552, -354, -156]}, "seebeck_coefficient_by_axis_microvolt_per_K": {"best conducting": {"300 K": [-685, -486, -288, -88], "600 K": [-735, -536, -338, -138], "900 K": [-764, -566, -368, -192]}, "second": {"300 K": [-700, -502, -306, -128], "600 K": [-762, -564, -365, -166], "900 K": [-790, -591, -393, -168]}, "third": {"300 K": [-668, -470, -271, -69], "600 K": [-714, -515, -316, -114], "900 K": [-748, -549, -351, -152]}}, "conductivity_over_relaxation_time_1e18_per_ohm_m_s": {"300 K": [0.0054, 0.054, 0.54, 4.6], "600 K": [0.004, 0.04, 0.39, 3.4], "900 K": [0.0029, 0.029, 0.29, 2.6]}, "conductivity_over_relaxation_time_by_axis_1e18_per_ohm_m_s": {"best conducting": {"300 K": [0.0079, 0.079, 0.78, 6.6], "600 K": [0.0055, 0.055, 0.54, 4.5], "900 K": [0.0039, 0.039, 0.39, 3.5]}, "second": {"300 K": [0.0056, 0.056, 0.56, 5.4], "600 K": [0.0048, 0.048, 0.48, 4.5], "900 K": [0.0039, 0.039, 0.38, 3.3]}, "third": {"300 K": [0.0027, 0.027, 0.26, 1.9], "600 K": [0.0016, 0.016, 0.16, 1.2], "900 K": [0.001, 0.01, 0.1, 0.83]}}, "fermi_level_above_the_conduction_band_bottom_eV": {"300 K": [-0.15, -0.09, -0.03, 0.06], "600 K": [-0.35, -0.23, -0.11, 0.03], "900 K": [-0.57, -0.39, -0.21, -0.02]}, "conductivity_mass_in_electron_masses": {"300 K": [5.2, 5.2, 5.3, 6.1], "600 K": [7.1, 7.1, 7.2, 8.3], "900 K": [9.6, 9.6, 9.7, 11]}, "seebeck_mass_in_electron_masses": {"300 K": [4.5, 4.5, 4.4, 3.6], "600 K": [3.5, 3.4, 3.4, 3.0], "900 K": [2.9, 2.9, 2.9, 2.6]}, "highest_power_factor_over_relaxation_time_1e10_W_per_m_K2_s": {"300 K": 6.3, "600 K": 8.0, "900 K": 8.2}, "doping_at_that_power_factor_per_cm3": {"300 K": 4e+20, "600 K": 6e+20, "900 K": 8e+20}, "seebeck_coefficient_at_that_power_factor_microvolt_per_K": {"300 K": -175, "600 K": -190, "900 K": -194}, "gap_of_these_bands_eV": 5.52}, "structure": {"cell": {"a": 13.935, "b": 9.021, "c": 5.808, "beta": 102.33}, "sites": [["Th", "4e", 0, 0.1494, 0.25], ["N", "8f", 0.1689, 0.3697, 0.159], ["H", "8f", 0.0799, 0.3903, 0.6239], ["H", "8f", 0.1496, 0.0636, 0.9675], ["H", "8f", 0.1642, 0.274, 0.6594], ["O", "8f", 0.0784, 0.4013, 0.1364], ["O", "8f", 0.0862, 0.032, 0.9929], ["O", "8f", 0.0927, 0.2839, 0.6224], ["O", "8f", 0.1973, 0.247, 0.2516], ["O", "8f", 0.2245, 0.4569, 0.0914]], "relaxed_in": "r²SCAN+rVV10", "starting_structure": "a measured one from the Crystallography Open Database"}, "ground_state": {"method": "r²SCAN+rVV10", "program": "dft", "energy_above_hull_meV_per_atom": 0, "magnetic_order": "none"}, "notes_on_the_results": {"notes": ["The electrons are so heavy that they may hop rather than move in bands, which the calculation assumes.", "The bands are r²SCAN's, corrected by a fit to HSE06's own levels at 36 k-points. Near the edges the fit misses a point that is left out of it by about 7 meV, on average.", "The bands have a gap of 5.52 eV, against a gap of 4.14 eV in r²SCAN with spin–orbit coupling. HSE06 places f bands only roughly, so these results would be unreliable if the narrow f bands of Th lay near a band edge, which this calculation doesn't tell.", "Within 0.3 eV of their bottom, the conduction bands have minima at the zone-boundary point k = (1, 0, 0) (one valley), at the zone-boundary point k = (0.5, 0.5, 0) (one valley, 0.17 eV higher) and at the zone-boundary point k = (1, 0, −0.5) (one valley, 0.25 eV higher). Here k is in the reciprocal axes of the conventional cell. Near the valence band's top the fit misses one of HSE06's own levels by 37 meV. Valleys with a barrier of under 15 meV between them count as one."]}, "run_times": {"this_property": ["r²SCAN single point (38 atoms, 32 k-points): 16 s on 4 vCPUs (AMD EPYC).", "r²SCAN single point (38 atoms, 112 k-points): 15 s on 16 vCPUs (AMD EPYC).", "r²SCAN single point with band energies, 3 runs (38 atoms, 32 k-points): from 8 s (bands at 15 k-points) to 16 s (bands at 78 k-points) on 16 vCPUs (AMD EPYC), summing to 38 s.", "r²SCAN+SOC single point with band energies, 4 runs (38 atoms, 32 k-points): from 20 s (bands at 6 k-points) to 38 s (bands at 13 k-points) on 16 vCPUs (Intel Xeon), summing to 2.1 min.", "Gaussian-process model of a hybrid's correction to the bands, 3 runs: 1 s each on 4 vCPUs (Intel Xeon), summing to 3 s.", "HSE06+SOC single point with band energies, 3 runs (38 atoms, 12 k-points, light settings): from 1.9 min to 3.1 min (both of those: bands at 9 k-points) on 32 vCPUs (Intel Xeon), summing to 7.9 min.", "BoltzTraP2, band interpolation and Boltzmann transport (38 atoms, 19 bands, 42 irreducible k-points): 5 s on 4 vCPUs (Intel Xeon).", "BoltzTraP2, band interpolation and search for valleys (38 atoms, 19 bands, 42 irreducible k-points): 2 s on 4 vCPUs (Intel Xeon).", "Together these used 5.0 vCPU-hours."]}}